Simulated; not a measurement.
{"film": "amorphous In–Ga–Zn oxide (In:Ga:Zn = 4:1:1)", "defect": "one added H", "method": "Plane-wave PAW DFT in VASP 6.6.1, with the potentials In_d, Ga_d_GW, Zn, O and H, at 450 eV, in a periodic amorphous cell of about 72 metal atoms, made self-consistent at the one k-point (¼, ¼, ¼). Each run begins with a rough one in PBEsol, which in a charged cell gives a BRMIX warning, as it starts from neutral atoms. Every run is a single point at a structure that r²SCAN relaxed in our DFT code, in a cell that a learned potential had quenched. A defect's structure is a minimum from a search about one site. It needn't be the lowest there, nor its charge the stable one. The cell has one defect for about 100 O, and a uniform background cancels any charge. Its O are matched to the perfect film's by the least movement, which also names any vacant site, and a distance from the defect is from the nearest of that site and its H. r²SCAN and LAK are meta-GGAs, and HSE06 is a screened hybrid. A quadrupole coupling, as NMR sees it, is C_Q = eQV_zz/h, where V_zz is the largest principal value in size of the electric field gradient at the nucleus, with the atoms at rest and no spin. η is that tensor's asymmetry, from 0 to 1, and near 1 the sign of C_Q means little. Q is 2.85783 for ²H, −25.58 for ¹⁷O, 772 for ¹¹⁵In, 107 for ⁷¹Ga and 122 for ⁶⁷Zn, in mb (Pyykkö, Mol. Phys. 116, 1328, 2018), the last good to 8%. The cores are frozen, so their polarisation is left out. The atoms described are any H, any hydroxyl's O, the nearest metal to any H on metal and, where electrons are trapped, the nearby metal or pair of metals whose spheres gain most s electrons in r²SCAN. Beside an H, those must also match the metals that hold the electrons in our DFT code. If that leaves no O or no metal, the most changed one is added, which is that within 4 Å whose 1s level the defect moves most, up or down. In, Ga and Zn count as bonded to O within 2.65, 2.35 and 2.5 Å, and to H within 2.45, 2.2 and 2.25, and H to O within 1.3.", "film's_making": "The film is modelled by 7 cubic, periodic and stoichiometric cells of 174 atoms, with no surface and no hydrogen of their own. A learned potential cooled each from a melt, at 10 K/ps from 1,900 to 700 K, at no pressure. 1 more of this film's cells was dropped for beginning to crystallise. r²SCAN relaxed the cells to zero pressure, though a cube keeps a shear stress of about 1 GPa, and aged them: it put a vacancy (neutral, and +2) or a proton at each O, or a hydride beside each metal atom, relaxed, undid that and relaxed again, and kept any form that was over 0.04 eV lower with no O–O or metal–metal bond. A wider search can still find lower ones. A sputtered or ALD film isn't made so, and its structure may differ.", "known_errors": "Against PySCF's r²SCAN with all electrons in 11 small molecules, the gradients at In, Ga and Zn were on average 10 to 12% too small with the usual potentials, and 2 to 4% with semicore ones, which free the next s and p shells. With either they were about 4% too small at O, and 3% too large at H. In four cells of amorphous InGaZnO₄, semicore potentials raised In's by 10%, Ga's by 9% and Zn's by 4%. No value here is corrected for that. In five defects' cells with the usual potentials, a cutoff of 600 eV or four k-points moved an element's in r²SCAN by under 1% on average. No larger cell was tried, and no second code has repeated a film.", "lab_check": "Against seven measured couplings of Zn, Ga and O in crystalline oxides and hydroxides, r²SCAN's median miss was 20%, which misses our bar of 15%, LAK's 20% and HSE06's 18%. r²SCAN's were 20 to 26% too small at three Ga, 43% at the one Zn, and up to 17% too large at three O. With semicore potentials, which we tried afterwards, its median miss was 18%. We found none at In or H, or in a film.", "series": "Quadrupole couplings: added H atoms in amorphous In–Ga–Zn oxide (In:Ga:Zn = 4:1:1)", "cell": {"name": "cell 4, site 168", "atoms_with_no_defect": "In48 Ga12 Zn12 O102", "side_Å": 13.05, "film's_density_g/cm³": 6.37}, "charge": "−1", "hydrogen_is": "a hydroxyl", "atoms_within_4_Å_of_the_defect_or_described_below,_by_their_numbers_in_this_cell,_xyz_in_Å": "H 174: 0.00 0.00 0.00; O 163: 0.76 0.00 -0.62; In 24: -1.86 0.96 1.02; Zn 65: -0.50 -0.93 2.13; In 2: 2.44 -0.10 0.76; O 100: 1.20 0.52 2.34; In 38: 0.33 -1.34 -2.32; O 122: -1.59 2.44 -0.47; O 79: -0.79 -2.78 1.19; O 139: -1.50 -0.25 -2.78; O 128: -3.13 -0.76 0.09; In 0: 1.45 2.19 -2.08; O 153: -0.91 2.71 2.03; O 91: 2.46 -2.29 0.98; O 146: 2.76 2.12 -0.37; O 168: 1.66 0.35 -3.07; In 29: -2.22 -2.71 -0.37; O 170: -0.77 -3.02 -1.81; Ga 49: -0.44 3.72 0.37; O 169: 2.25 -2.22 -2.15; In 8: 1.20 2.57 2.68; O 133: 0.71 -2.03 3.25", "about_this_form": ["In r²SCAN this form's highest filled level lies over the conduction edge or within 0.3 eV of it, so in a larger cell the band may take its electrons.", "Its H is bonded as at charge +1, and metals nearby trap the two further electrons. Except in Ga-rich films with no In, such forms nearly always lie over their site's form at +1 in HSE06, even with the Fermi level at the conduction edge.", "The film doesn't go back once this defect is undone, so its changes include a lasting rearrangement."], "nuclei": [{"nucleus": "²H of atom 174", "is": "a hydroxyl's H", "neighbours_(and_how_many_O_each_metal_has)": "nearest O at 0.980 and 2.68 Å; its O has In at 2.18 Å (6 O), In at 2.21 Å (6 O)", "C_Q_MHz": {"r²SCAN": 0.26, "LAK": 0.256, "HSE06": 0.259}, "η": {"r²SCAN": 0.04, "LAK": 0.04, "HSE06": 0.04}}, {"nucleus": "¹⁷O of atom 163", "is": "a hydroxyl's O", "neighbours_(and_how_many_O_each_metal_has)": "In at 2.18 Å (6 O), In at 2.21 Å (6 O); H at 0.980 Å", "from_the_defect_Å": 0.98, "in_the_perfect_film": "Zn at 1.90 Å (5 O), In at 2.29 Å (5 O), In at 2.36 Å (6 O), In at 2.38 Å (6 O)", "moved_from_there_Å": 0.91, "in_the_perfect_film_in_r²SCAN": {"C_Q_MHz": -2.91, "η": 0.48}, "C_Q_MHz": {"r²SCAN": -5.62, "LAK": -5.72, "HSE06": -5.38}, "η": {"r²SCAN": 0.69, "LAK": 0.6, "HSE06": 0.78}}, {"nucleus": "¹¹⁵In of atom 24", "is": "a metal with a share of the trapped electrons", "neighbours": "O at 2.12, 2.14, 2.23 and 2.33 Å; nearest metal Zn at 2.57 Å", "from_the_defect_Å": 2.33, "in_the_perfect_film": "O at 2.10, 2.17, 2.19, 2.20 and 2.29 Å; nearest metal Zn at 3.03 Å", "moved_from_there_Å": 0.26, "s_electrons_gained_in_r²SCAN": 0.16, "in_the_perfect_film_in_r²SCAN": {"C_Q_MHz": 222, "η": 0.84}, "C_Q_MHz": {"r²SCAN": -211, "LAK": -220, "HSE06": -233}, "η": {"r²SCAN": 0.74, "LAK": 0.76, "HSE06": 0.74}}], "other_atoms_within_4_Å": {"columns": "the atom (and its neighbours), its distance from the defect in Å, C_Q in MHz in the perfect film in r²SCAN, the same here in r²SCAN, LAK and HSE06, and η here in r²SCAN", "rows": ["Zn 65 (4 O, was 5 O) 2.38 39.4 28.5 29.7 29.9 0.82", "In 2 (6 O) 2.56 -329 235 234 247 0.90", "O 100 (In3Zn) 2.68 4.12 2.43 2.42 2.68 0.70", "In 38 (6 O) 2.70 247 145 144 152 0.59", "O 122 (In2Ga) 2.95 3.29 3.54 3.25 3.66 0.35", "O 79 (In3Zn) 3.13 4.50 3.50 3.23 3.59 0.54", "O 139 (In4) 3.17 2.51 2.07 1.88 2.19 0.42", "O 128 (In3Ga) 3.22 1.51 3.25 3.31 3.62 0.57", "In 0 (5 O) 3.35 331 434 430 456 0.18", "O 153 (In2GaZn) 3.50 1.67 -2.75 -2.75 -2.88 0.29", "O 91 (In3, was In3Zn) 3.50 4.49 4.46 4.02 4.83 0.50", "O 146 (In2Zn2) 3.50 1.04 1.31 1.18 1.45 0.68", "O 168 (In2GaZn) 3.51 -2.54 3.07 2.93 3.14 0.77", "In 29 (5 O) 3.52 108 -104 -104 -109 0.75", "O 170 (In3) 3.60 6.04 5.63 5.21 5.91 0.31", "Ga 49 (5 O) 3.76 14.1 16.1 16.2 16.6 0.63", "O 169 (In3Ga) 3.82 3.04 2.68 2.51 2.86 0.59", "In 8 (5 O) 3.90 -208 -208 -207 -217 0.76", "O 133 (In3Zn) 3.90 -1.65 2.12 1.97 2.30 0.64"]}, "run_times": ["r²SCAN ground state, with core levels and field gradients, in VASP, 2 runs (174 to 175 atoms): 437 to 749 s each on 16 vCPUs (AMD EPYC).", "LAK ground state, with core levels and field gradients, in VASP (175 atoms): 654 s on 16 vCPUs (Intel Xeon).", "HSE06 ground state, with core levels and field gradients, in VASP (175 atoms): 2,597 s on 16 vCPUs (Intel Xeon)."]}